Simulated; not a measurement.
{"material": "amorphous Al₀.₇Ga₀.₃O₁.₅ on Si", "family": "amorphous insulators on silicon, germanium and other cubic channels", "design": {"channel": "Si", "host": "Al", "guest": "Ga", "share": 0.3, "nitrogen": 0}, "what": "one periodic stack of amorphous Al₀.₇Ga₀.₃O₁.₅ and Si(001), with two interfaces", "formula": "Al38Ga16O97Si88", "method": "A stack is periodic, with two abrupt interfaces on Si(001), and has no native oxide, interlayer, hydrogen or fixed charge. The insulator has just enough extra anions to take the electrons of the faces' cut bonds. The insulator was melted and quenched between the faces by the learned potential PET-MAD, with every mass set to 25 u, under restraints that keep the channel whole, its back bonds free of anions, the anions apart and the film unpolarised. Then r²SCAN relaxed it for up to about eight steps at one k-point, with the channel's inner planes held, and lined up the two sides by the potentials at their atoms. The insulator's edges are medians over 6 cells of the glass alone, which PET-MAD quenched and r²SCAN relaxed. They are from PBE0 with 1/ε∞ of exact exchange, in one snapshot of PET-MAD's zero-point and 300 K vibrations. The channel's edges are HSE06's at r²SCAN's lattice, with the valence edge raised as spin–orbit coupling raises r²SCAN's. The code is our DFT code, but for the channel's lattice and spin–orbit shift and the glass's ε∞, which are VASP's.", "check_against_measurements": {"summary": "This method failed its check, against internal photoemission from one group on 12 channels and photoemission from seven groups on silicon. Between channels, a change in the insulator's conduction edge over the channel's valence edge was 0.68 eV off (root mean square), where 0.5 was allowed and predicting no change gives 0.70. A change of insulator was 0.69 eV off for electrons, against 0.64, and 0.87 for holes, against 0.92. Without silica, both were about twice as far off as predicting no change. Against internal photoemission, the conduction edges of insulators other than silica lay 0.5 eV too low on silicon, on average, and 0.5 eV too high on germanium. Barriers for holes were 0.7 eV too high on average, and Al₂O₃'s and HfO₂'s on silicon 0.9 to 2.3 eV too high. Nine of the alloy channels weren't compared, SiGe among them. The channel's gap, which the barrier for electrons subtracts, is unchecked, as are the density, the permittivity and the bonds.", "properties": {}}, "caveats": ["The potential feels no long-range field, and it sets where the ions near the interface end up, and so the interface's dipole. Melting eight pairs again in r²SCAN moved their mean barriers by up to 0.7 eV, and the standard errors leave that out.", "A stack has a gap if r²SCAN gives it over 0.3 eV at its one k-point. The others are averaged in, and the mean is unsound if they are the majority.", "By our own rule, a cell is partly crystallised if its cations' strongest Bragg peak is over half a perfect crystal's. Glassy ones have 0.15 to 0.4 of it, and some lie between.", "The hybrid's gaps of these glasses can miss those of real films by about 2 eV either way. Silica's is 9.9 eV against a measured 8.9 (Afanas'ev and Stesmans, 2000)."], "why_null": "On silicon, melts by this potential put the conduction edges of Al₂O₃, AlN and ZrO₂ 0.9 to 1.7 eV below those from internal photoemission, so such melts' barriers are left null where the cations are mostly Al or mostly Zr.", "against_photoemission": "This very pair wasn't compared. In the check's Al₂O₃ on Si, the insulator's conduction edge over the channel's valence edge is 1.37 eV below the median of 4 series of measurements (whose values span 0.6 eV), and the barrier for holes is 1.87 eV above the median of 6 series of measurements (whose values span 1.0 eV). This design may miss by another amount.", "this_stack": {"electron_barrier_ev": null, "hole_barrier_ev": null, "r2scan_gap_at_one_k_point_ev": 0.623}, "mean_of_all_stacks": {"electron_barrier_ev": null, "hole_barrier_ev": null, "percent_with_a_gap": 20.0}, "partly_crystallised": false, "strongest_bragg_peak_of_the_cations": 0.243, "mean_atom_of_the_channel_faces": {"bonds_to_insulator_anions": 2.062, "bonds_to_insulator_cations": 0.062, "bonds_along_the_face": 0.0, "share_with_under_four_bonds": 0.0}, "largest_force_left_ev_angstrom": 0.048, "quench_ps": 14.1, "structure_from_learned_potential": {"lattice_angstrom": [[10.88, 0.0, 0.0], [0.0, 10.88, 0.0], [0.0, 0.0, 32.305]], "sites_fractional": [["Si", 0.0541, 0.0458, 0.422], ["Si", 0.2583, 0.2551, 0.4105], ["Si", 0.973, 0.4654, 0.4279], ["Si", 0.2697, 0.7756, 0.42], ["Si", 0.486, 0.9721, 0.411], ["Si", 0.7658, 0.2549, 0.4245], ["Si", 0.4556, 0.4627, 0.424], ["Si", 0.7614, 0.7573, 0.4249], ["Si", 0.1162, 0.3794, 0.3782], ["Si", 0.3822, 0.1233, 0.373], ["Si", 0.1275, 0.8822, 0.3796], ["Si", 0.3694, 0.6193, 0.3806], ["Si", 0.6194, 0.3694, 0.384], ["Si", 0.884, 0.1253, 0.3816], ["Si", 0.6337, 0.8619, 0.3761], ["Si", 0.8748, 0.6176, 0.3842], ["Si", 0.9984, 0.2499, 0.3362], ["Si", 0.2493, 0.9991, 0.3348], ["Si", 0.9978, 0.7482, 0.34], ["Si", 0.2452, 0.5015, 0.3367], ["Si", 0.5069, 0.2533, 0.3356], ["Si", 0.755, 0.0005, 0.3379], ["Si", 0.4975, 0.7422, 0.3368], ["Si", 0.7465, 0.4982, 0.34], ["Si", 0.125, 0.125, 0.2947], ["Si", 0.375, 0.375, 0.2947], ["Si", 0.125, 0.625, 0.2947], ["Si", 0.375, 0.875, 0.2947], ["Si", 0.625, 0.125, 0.2947], ["Si", 0.875, 0.375, 0.2947], ["Si", 0.625, 0.625, 0.2947], ["Si", 0.875, 0.875, 0.2947], ["Si", 0.0, 0.0, 0.2526], ["Si", 0.25, 0.25, 0.2526], ["Si", 0.0, 0.5, 0.2526], ["Si", 0.25, 0.75, 0.2526], ["Si", 0.5, 0.0, 0.2526], ["Si", 0.75, 0.25, 0.2526], ["Si", 0.5, 0.5, 0.2526], ["Si", 0.75, 0.75, 0.2526], ["Si", 0.125, 0.375, 0.2105], ["Si", 0.375, 0.125, 0.2105], ["Si", 0.125, 0.875, 0.2105], ["Si", 0.375, 0.625, 0.2105], ["Si", 0.625, 0.375, 0.2105], ["Si", 0.875, 0.125, 0.2105], ["Si", 0.625, 0.875, 0.2105], ["Si", 0.875, 0.625, 0.2105], ["Si", 0.0, 0.25, 0.1684], ["Si", 0.25, 0.0, 0.1684], ["Si", 0.0, 0.75, 0.1684], ["Si", 0.25, 0.5, 0.1684], ["Si", 0.5, 0.25, 0.1684], ["Si", 0.75, 0.0, 0.1684], ["Si", 0.5, 0.75, 0.1684], ["Si", 0.75, 0.5, 0.1684], ["Si", 0.125, 0.125, 0.1263], ["Si", 0.375, 0.375, 0.1263], ["Si", 0.125, 0.625, 0.1263], ["Si", 0.375, 0.875, 0.1263], ["Si", 0.625, 0.125, 0.1263], ["Si", 0.875, 0.375, 0.1263], ["Si", 0.625, 0.625, 0.1263], ["Si", 0.875, 0.875, 0.1263], ["Si", 0.0049, 0.0002, 0.0823], ["Si", 0.2369, 0.2573, 0.0854], ["Si", 0.9981, 0.4996, 0.0829], ["Si", 0.2518, 0.7544, 0.0819], ["Si", 0.5014, 0.9974, 0.0834], ["Si", 0.7519, 0.2498, 0.0824], ["Si", 0.5012, 0.5036, 0.0847], ["Si", 0.7459, 0.7551, 0.0847], ["Si", 0.1119, 0.372, 0.0375], ["Si", 0.3632, 0.1284, 0.0481], ["Si", 0.1354, 0.8823, 0.0367], ["Si", 0.3827, 0.6307, 0.041], ["Si", 0.6299, 0.3847, 0.042], ["Si", 0.8769, 0.1228, 0.0393], ["Si", 0.6177, 0.865, 0.0404], ["Si", 0.8778, 0.6349, 0.0437], ["Si", 0.0089, 0.2218, 0.9885], ["Si", 0.2399, 0.0376, 0.9954], ["Si", 0.984, 0.7743, 0.9997], ["Si", 0.2641, 0.4867, 0.0038], ["Si", 0.4635, 0.2809, 0.0123], ["Si", 0.7684, 0.9701, 0.0027], ["Si", 0.5077, 0.6857, 0.9813], ["Si", 0.7506, 0.5215, 0.0004], ["O", 0.6574, 0.6184, 0.9738], ["O", 0.2209, 0.9698, 0.7295], ["Al", 0.9093, 0.3773, 0.5922], ["O", 0.7244, 0.0427, 0.9614], ["Al", 0.2629, 0.3428, 0.7413], ["O", 0.1996, 0.4735, 0.7632], ["O", 0.3344, 0.6054, 0.5926], ["Ga", 0.8572, 0.907, 0.6442], ["O", 0.5716, 0.6152, 0.5454], ["O", 0.8313, 0.252, 0.7146], ["O", 0.5773, 0.6264, 0.8848], ["O", 0.1758, 0.5726, 0.5316], ["Al", 0.4113, 0.6091, 0.8984], ["O", 0.3231, 0.7295, 0.7473], ["O", 0.773, 0.5079, 0.7184], ["O", 0.4325, 0.8596, 0.6722], ["O", 0.9773, 0.2778, 0.7865], ["O", 0.5677, 0.0019, 0.5315], ["Al", 0.1512, 0.5565, 0.5877], ["O", 0.7009, 0.2818, 0.9197], ["Al", 0.2262, 0.8391, 0.7662], ["Ga", 0.6125, 0.1233, 0.7751], ["O", 0.1885, 0.4911, 0.6398], ["O", 0.9219, 0.4581, 0.647], ["O", 0.1196, 0.1231, 0.983], ["O", 0.1209, 0.0786, 0.6498], ["Al", 0.6584, 0.7154, 0.9234], ["Al", 0.5415, 0.9465, 0.7033], ["O", 0.6802, 0.5466, 0.6301], ["Ga", 0.4273, 0.7118, 0.7054], ["O", 0.6304, 0.2988, 0.7628], ["Al", 0.8062, 0.5666, 0.6649], ["O", 0.4464, 0.3548, 0.6251], ["O", 0.8539, 0.0739, 0.6617], ["O", 0.2066, 0.7366, 0.4624], ["O", 0.0576, 0.4188, 0.5708], ["O", 0.5453, 0.1776, 0.8226], ["Al", 0.818, 0.5836, 0.7689], ["O", 0.4334, 0.5596, 0.6843], ["Ga", 0.3234, 0.0985, 0.7414], ["Al", 0.1885, 0.7511, 0.8498], ["O", 0.0259, 0.1365, 0.8459], ["O", 0.3424, 0.0122, 0.5988], ["O", 0.823, 0.4803, 0.5618], ["Al", 0.098, 0.4319, 0.5165], ["O", 0.9582, 0.5588, 0.7983], ["Al", 0.9913, 0.5594, 0.8543], ["O", 0.0334, 0.7186, 0.8724], ["O", 0.7231, 0.1829, 0.466], ["Al", 0.0666, 0.4738, 0.6744], ["O", 0.5161, 0.0677, 0.661], ["O", 0.3924, 0.3896, 0.7857], ["O", 0.696, 0.5619, 0.8007], ["Al", 0.635, 0.2217, 0.8691], ["Al", 0.828, 0.0813, 0.7159], ["O", 0.4627, 0.7804, 0.5054], ["Ga", 0.6871, 0.5271, 0.8545], ["O", 0.1714, 0.145, 0.434], ["O", 0.043, 0.6675, 0.6025], ["Ga", 0.4669, 0.2299, 0.6665], ["Al", 0.7095, 0.3553, 0.7199], ["Al", 0.9394, 0.1139, 0.8934], ["O", 0.3199, 0.0287, 0.9534], ["O", 0.4323, 0.5922, 0.9512], ["O", 0.9915, 0.8742, 0.6868], ["Al", 0.4468, 0.9415, 0.4973], ["O", 0.3787, 0.88, 0.4312], ["O", 0.9561, 0.2358, 0.9351], ["O", 0.2308, 0.8711, 0.8187], ["O", 0.7769, 0.0808, 0.7728], ["O", 0.8644, 0.8576, 0.4393], ["O", 0.1996, 0.5379, 0.9625], ["Al", 0.7276, 0.7944, 0.7153], ["O", 0.0267, 0.5905, 0.7116], ["Ga", 0.879, 0.1564, 0.8113], ["Al", 0.1394, 0.6317, 0.9248], ["O", 0.1243, 0.0582, 0.555], ["Ga", 0.6174, 0.3892, 0.6273], ["Al", 0.046, 0.079, 0.6026], ["Al", 0.6731, 0.9033, 0.5633], ["Al", 0.9389, 0.8108, 0.909], ["Al", 0.1673, 0.7238, 0.5137], ["O", 0.0296, 0.7328, 0.9512], ["O", 0.184, 0.3539, 0.838], ["O", 0.849, 0.4828, 0.8753], ["Al", 0.2592, 0.9678, 0.5576], ["O", 0.5447, 0.009, 0.4569], ["O", 0.4997, 0.2044, 0.9701], ["O", 0.3533, 0.2405, 0.709], ["O", 0.7958, 0.1605, 0.8612], ["O", 0.2875, 0.2641, 0.9124], ["O", 0.6852, 0.7044, 0.4639], ["O", 0.608, 0.3209, 0.6807], ["Al", 0.6316, 0.1558, 0.9447], ["O", 0.9917, 0.0834, 0.7299], ["O", 0.7126, 0.9569, 0.7087], ["O", 0.5322, 0.8376, 0.5909], ["O", 0.1553, 0.2906, 0.5014], ["O", 0.1138, 0.3433, 0.7051], ["O", 0.2618, 0.8071, 0.5497], ["O", 0.1821, 0.6129, 0.8202], ["Al", 0.1008, 0.5991, 0.7695], ["Al", 0.2783, 0.4756, 0.8145], ["O", 0.7299, 0.286, 0.6063], ["Al", 0.9822, 0.7468, 0.7185], ["O", 0.0149, 0.7924, 0.5201], ["O", 0.8468, 0.4574, 0.9688], ["O", 0.2678, 0.7033, 0.896], ["Al", 0.5315, 0.3382, 0.804], ["O", 0.7972, 0.746, 0.9037], ["O", 0.0314, 0.0244, 0.4729], ["Ga", 0.9551, 0.775, 0.5741], ["Ga", 0.1599, 0.1287, 0.502], ["Ga", 0.8442, 0.3717, 0.9215], ["O", 0.5745, 0.7841, 0.7253], ["O", 0.5338, 0.1287, 0.901], ["O", 0.0834, 0.7626, 0.76], ["Al", 0.2278, 0.3911, 0.8896], ["O", 0.9588, 0.9652, 0.9058], ["O", 0.0257, 0.4975, 0.4725], ["O", 0.2195, 0.2031, 0.7719], ["O", 0.8723, 0.8692, 0.9858], ["O", 0.779, 0.7636, 0.5711], ["O", 0.8651, 0.3623, 0.4354], ["O", 0.7825, 0.9605, 0.5162], ["O", 0.5444, 0.7987, 0.9495], ["O", 0.3491, 0.4888, 0.8678], ["O", 0.9364, 0.2015, 0.5952], ["O", 0.355, 0.3506, 0.434], ["O", 0.3071, 0.0217, 0.5068], ["Ga", 0.4265, 0.7224, 0.5634], ["Al", 0.7939, 0.1421, 0.6157], ["O", 0.4938, 0.5287, 0.4662], ["O", 0.4877, 0.0408, 0.7464], ["O", 0.094, 0.497, 0.8939], ["Al", 0.6696, 0.0546, 0.4915], ["Al", 0.3891, 0.1541, 0.9285], ["Ga", 0.7186, 0.6003, 0.5729], ["Al", 0.1161, 0.232, 0.8137], ["Ga", 0.3608, 0.5076, 0.638], ["Al", 0.0906, 0.0028, 0.6946], ["O", 0.3639, 0.3777, 0.9935], ["O", 0.9657, 0.9279, 0.6007], ["O", 0.8398, 0.7345, 0.748], ["O", 0.7275, 0.9952, 0.6045], ["Al", 0.4552, 0.9444, 0.6256], ["O", 0.6058, 0.3774, 0.8506], ["Ga", 0.9204, 0.9016, 0.4903], ["Al", 0.5584, 0.6523, 0.4917], ["Ga", 0.9953, 0.2548, 0.7297], ["O", 0.8026, 0.7382, 0.6685]]}, "structure_after_r2scan": {"lattice_angstrom": [[10.88, 0.0, 0.0], [0.0, 10.88, 0.0], [0.0, 0.0, 32.305]], "sites_fractional": [["Si", 0.0562, 0.0466, 0.4221], ["Si", 0.2612, 0.2547, 0.4105], ["Si", 0.9754, 0.4631, 0.428], ["Si", 0.2724, 0.7769, 0.4206], ["Si", 0.4883, 0.9729, 0.4113], ["Si", 0.7693, 0.2534, 0.4257], ["Si", 0.4588, 0.4613, 0.424], ["Si", 0.7606, 0.7565, 0.4253], ["Si", 0.1174, 0.3778, 0.3785], ["Si", 0.384, 0.1226, 0.3733], ["Si", 0.1301, 0.8823, 0.3802], ["Si", 0.371, 0.6191, 0.3816], ["Si", 0.6218, 0.3672, 0.3849], ["Si", 0.886, 0.1257, 0.382], ["Si", 0.6343, 0.8619, 0.3763], ["Si", 0.8762, 0.6164, 0.3854], ["Si", 0.999, 0.2499, 0.3361], ["Si", 0.2502, 0.9997, 0.3348], ["Si", 0.9981, 0.7481, 0.3402], ["Si", 0.2459, 0.502, 0.337], ["Si", 0.508, 0.2536, 0.3358], ["Si", 0.7558, 0.001, 0.338], ["Si", 0.4975, 0.7424, 0.3369], ["Si", 0.7475, 0.4977, 0.3403], ["Si", 0.125, 0.125, 0.2947], ["Si", 0.375, 0.375, 0.2947], ["Si", 0.125, 0.625, 0.2947], ["Si", 0.375, 0.875, 0.2947], ["Si", 0.625, 0.125, 0.2947], ["Si", 0.875, 0.375, 0.2947], ["Si", 0.625, 0.625, 0.2947], ["Si", 0.875, 0.875, 0.2947], ["Si", 0.0, 0.0, 0.2526], ["Si", 0.25, 0.25, 0.2526], ["Si", 0.0, 0.5, 0.2526], ["Si", 0.25, 0.75, 0.2526], ["Si", 0.5, 0.0, 0.2526], ["Si", 0.75, 0.25, 0.2526], ["Si", 0.5, 0.5, 0.2526], ["Si", 0.75, 0.75, 0.2526], ["Si", 0.125, 0.375, 0.2105], ["Si", 0.375, 0.125, 0.2105], ["Si", 0.125, 0.875, 0.2105], ["Si", 0.375, 0.625, 0.2105], ["Si", 0.625, 0.375, 0.2105], ["Si", 0.875, 0.125, 0.2105], ["Si", 0.625, 0.875, 0.2105], ["Si", 0.875, 0.625, 0.2105], ["Si", 0.0, 0.25, 0.1684], ["Si", 0.25, 0.0, 0.1684], ["Si", 0.0, 0.75, 0.1684], ["Si", 0.25, 0.5, 0.1684], ["Si", 0.5, 0.25, 0.1684], ["Si", 0.75, 0.0, 0.1684], ["Si", 0.5, 0.75, 0.1684], ["Si", 0.75, 0.5, 0.1684], ["Si", 0.125, 0.125, 0.1263], ["Si", 0.375, 0.375, 0.1263], ["Si", 0.125, 0.625, 0.1263], ["Si", 0.375, 0.875, 0.1263], ["Si", 0.625, 0.125, 0.1263], ["Si", 0.875, 0.375, 0.1263], ["Si", 0.625, 0.625, 0.1263], ["Si", 0.875, 0.875, 0.1263], ["Si", 0.0038, 0.0012, 0.0826], ["Si", 0.2353, 0.2583, 0.0851], ["Si", 0.9987, 0.4989, 0.0828], ["Si", 0.25, 0.7532, 0.0826], ["Si", 0.5011, 0.9964, 0.0833], ["Si", 0.7508, 0.2508, 0.083], ["Si", 0.4968, 0.5053, 0.0843], ["Si", 0.744, 0.757, 0.0849], ["Si", 0.1103, 0.3735, 0.0356], ["Si", 0.3606, 0.1267, 0.0487], ["Si", 0.1337, 0.8818, 0.0375], ["Si", 0.373, 0.6296, 0.04], ["Si", 0.628, 0.3845, 0.0425], ["Si", 0.873, 0.1218, 0.0399], ["Si", 0.6135, 0.8621, 0.0383], ["Si", 0.875, 0.6337, 0.0449], ["Si", 0.0051, 0.2195, 0.9905], ["Si", 0.2354, 0.0378, 0.9962], ["Si", 0.9804, 0.7726, 0.0015], ["Si", 0.2655, 0.4822, 0.0001], ["Si", 0.4641, 0.2779, 0.0134], ["Si", 0.7676, 0.9697, 0.0029], ["Si", 0.508, 0.7096, 0.9863], ["Si", 0.7446, 0.5253, 0.0016], ["O", 0.6521, 0.6234, 0.9759], ["O", 0.2154, 0.9728, 0.7308], ["Al", 0.9273, 0.3811, 0.5932], ["O", 0.7257, 0.042, 0.9611], ["Al", 0.263, 0.3441, 0.7457], ["O", 0.1874, 0.4683, 0.7676], ["O", 0.3349, 0.6062, 0.5944], ["Ga", 0.8545, 0.9109, 0.6446], ["O", 0.5742, 0.6121, 0.5464], ["O", 0.8282, 0.2549, 0.7169], ["O", 0.5674, 0.6274, 0.887], ["O", 0.1814, 0.5772, 0.532], ["Al", 0.4021, 0.6156, 0.9025], ["O", 0.3234, 0.7374, 0.7497], ["O", 0.7698, 0.508, 0.7198], ["O", 0.4312, 0.8594, 0.6735], ["O", 0.9759, 0.2765, 0.7886], ["O", 0.5674, 0.9901, 0.5311], ["Al", 0.1577, 0.5621, 0.5883], ["O", 0.6935, 0.2807, 0.9209], ["Al", 0.2198, 0.8415, 0.7678], ["Ga", 0.6086, 0.1236, 0.7766], ["O", 0.1867, 0.495, 0.6413], ["O", 0.9236, 0.4557, 0.6479], ["O", 0.1147, 0.1211, 0.9824], ["O", 0.1147, 0.0827, 0.6507], ["Al", 0.6527, 0.7148, 0.9253], ["Al", 0.5388, 0.9461, 0.7051], ["O", 0.6794, 0.5371, 0.6309], ["Ga", 0.4247, 0.7142, 0.7076], ["O", 0.6219, 0.2988, 0.7635], ["Al", 0.804, 0.5619, 0.6659], ["O", 0.4391, 0.3565, 0.6284], ["O", 0.846, 0.0781, 0.6621], ["O", 0.2077, 0.7425, 0.4634], ["O", 0.0684, 0.4221, 0.5709], ["O", 0.5397, 0.178, 0.8236], ["Al", 0.8119, 0.5855, 0.7706], ["O", 0.4263, 0.5613, 0.6872], ["Ga", 0.3196, 0.0993, 0.7438], ["Al", 0.1795, 0.7551, 0.8515], ["O", 0.0196, 0.1365, 0.8483], ["O", 0.3428, 0.0137, 0.6007], ["O", 0.8181, 0.4637, 0.5658], ["Al", 0.1085, 0.4347, 0.5158], ["O", 0.9511, 0.5633, 0.8007], ["Al", 0.9715, 0.5638, 0.8573], ["O", 0.0238, 0.7214, 0.8733], ["O", 0.7275, 0.1792, 0.4672], ["Al", 0.0671, 0.473, 0.6763], ["O", 0.5137, 0.0671, 0.6636], ["O", 0.3851, 0.3934, 0.7885], ["O", 0.6891, 0.5629, 0.802], ["Al", 0.6281, 0.2221, 0.8705], ["Al", 0.8246, 0.084, 0.7166], ["O", 0.4597, 0.774, 0.5066], ["Ga", 0.6742, 0.5289, 0.856], ["O", 0.1735, 0.1457, 0.4352], ["O", 0.0434, 0.6682, 0.6025], ["Ga", 0.4652, 0.2302, 0.6685], ["Al", 0.7047, 0.3563, 0.7216], ["Al", 0.9319, 0.1132, 0.8955], ["O", 0.315, 0.0245, 0.9541], ["O", 0.4249, 0.6177, 0.9553], ["O", 0.9862, 0.8759, 0.6877], ["Al", 0.4447, 0.9352, 0.4954], ["O", 0.3822, 0.8813, 0.434], ["O", 0.9486, 0.2357, 0.937], ["O", 0.2195, 0.8755, 0.8202], ["O", 0.773, 0.0831, 0.774], ["O", 0.8625, 0.8584, 0.4401], ["O", 0.2111, 0.5089, 0.9526], ["Al", 0.7256, 0.7926, 0.7159], ["O", 0.0232, 0.5885, 0.7131], ["Ga", 0.8755, 0.1569, 0.8132], ["Al", 0.1324, 0.6275, 0.9248], ["O", 0.1255, 0.0644, 0.5564], ["Ga", 0.6133, 0.3806, 0.626], ["Al", 0.0421, 0.0838, 0.603], ["Al", 0.6728, 0.8961, 0.5635], ["Al", 0.9316, 0.8097, 0.9116], ["Al", 0.1691, 0.7287, 0.5144], ["O", 0.0273, 0.726, 0.9532], ["O", 0.1811, 0.3531, 0.8436], ["O", 0.8344, 0.4815, 0.8766], ["Al", 0.2606, 0.9723, 0.5589], ["O", 0.5462, 0.0109, 0.4573], ["O", 0.4972, 0.1966, 0.9718], ["O", 0.354, 0.2419, 0.7125], ["O", 0.7893, 0.1609, 0.8623], ["O", 0.2836, 0.2628, 0.9153], ["O", 0.6844, 0.7069, 0.4651], ["O", 0.6084, 0.3205, 0.6812], ["Al", 0.6274, 0.1514, 0.9453], ["O", 0.9875, 0.0853, 0.7303], ["O", 0.7116, 0.9559, 0.7098], ["O", 0.5311, 0.8343, 0.5926], ["O", 0.163, 0.2907, 0.5035], ["O", 0.1136, 0.3424, 0.7067], ["O", 0.261, 0.8103, 0.5517], ["O", 0.183, 0.6193, 0.8211], ["Al", 0.0961, 0.5997, 0.7724], ["Al", 0.2697, 0.4759, 0.8196], ["O", 0.6784, 0.2496, 0.6026], ["Al", 0.9773, 0.7451, 0.7186], ["O", 0.016, 0.7949, 0.5209], ["O", 0.8392, 0.4624, 0.9689], ["O", 0.2572, 0.7079, 0.898], ["Al", 0.5246, 0.3381, 0.8054], ["O", 0.7932, 0.7381, 0.9048], ["O", 0.0321, 0.0251, 0.4734], ["Ga", 0.9561, 0.7776, 0.5745], ["Ga", 0.1634, 0.1284, 0.5015], ["Ga", 0.8354, 0.3715, 0.9232], ["O", 0.573, 0.7843, 0.7266], ["O", 0.5285, 0.1268, 0.9017], ["O", 0.0801, 0.7615, 0.7598], ["Al", 0.2213, 0.3976, 0.8973], ["O", 0.9502, 0.9638, 0.9069], ["O", 0.0318, 0.4971, 0.4725], ["O", 0.2178, 0.2032, 0.7754], ["O", 0.871, 0.8671, 0.9854], ["O", 0.7808, 0.7565, 0.5718], ["O", 0.8668, 0.3619, 0.4379], ["O", 0.7848, 0.9592, 0.5182], ["O", 0.5484, 0.8108, 0.9497], ["O", 0.3407, 0.4937, 0.8722], ["O", 0.9267, 0.2083, 0.5975], ["O", 0.356, 0.3507, 0.4343], ["O", 0.3089, 0.0212, 0.5079], ["Ga", 0.4263, 0.7219, 0.5639], ["Al", 0.7814, 0.1386, 0.6153], ["O", 0.4966, 0.5248, 0.467], ["O", 0.4841, 0.0396, 0.7485], ["O", 0.0768, 0.4995, 0.8939], ["Al", 0.6704, 0.0513, 0.4925], ["Al", 0.3847, 0.1513, 0.9299], ["Ga", 0.7205, 0.5931, 0.5736], ["Al", 0.114, 0.2339, 0.8177], ["Ga", 0.3587, 0.5077, 0.6403], ["Al", 0.0864, 0.0051, 0.6952], ["O", 0.3709, 0.3777, 0.9932], ["O", 0.9662, 0.9303, 0.6017], ["O", 0.8367, 0.7345, 0.7493], ["O", 0.728, 0.9829, 0.6062], ["Al", 0.4556, 0.9441, 0.627], ["O", 0.598, 0.3774, 0.8518], ["Ga", 0.9207, 0.9028, 0.4903], ["Al", 0.5594, 0.6488, 0.4923], ["Ga", 0.9932, 0.2568, 0.7318], ["O", 0.8031, 0.732, 0.6702]]}, "definitions": "The barrier for holes is the channel's valence edge less the insulator's, and that for electrons is the insulator's conduction edge less the channel's. By our own rule, the glass's valence edge passes over one filled level for every 20 anions, which in oxides usually puts it 0.2 to 0.7 eV under the highest, and with nitrogen can put it further. Its conduction edge passes over up to as many empty levels that are spread over fewer than ten atoms.", "run_times": ["r²SCAN and HSE06 on the channel's crystal in our DFT code (8 atoms): 26 s on 16 vCPUs (Intel Xeon).", "melt, quench and vibrations of the glass with PET-MAD, 6 runs (125 atoms): 1,809 to 3,033 s each on 4 vCPUs (AMD EPYC, Intel Xeon).", "r²SCAN relaxation of the glass in our DFT code, 6 runs (125 atoms): 130 to 569 s each on 16 vCPUs (AMD EPYC).", "levels of the glass in our DFT code, once with HSE06 and twice with dielectric-dependent PBE0, 6 runs (125 atoms): 205 to 572 s each on 16 vCPUs (AMD EPYC, Intel Xeon).", "melt and quench of the insulator on the channel with PET-MAD, 10 runs (239 atoms): 629 to 1,143 s each on 16 vCPUs (AMD EPYC, Intel Xeon).", "r²SCAN relaxation of the stack in our DFT code, 10 runs (239 atoms): 97 to 229 s each on 16 vCPUs (Intel Xeon)."]}